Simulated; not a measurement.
{"material": "Pb(111) on NiSi₂(111) (fluorite structure)", "family": "metal films on silicides and a germanide", "design": {"metal": "Pb(111)", "substrate": "NiSi2(111)"}, "interface": "Pb(111) on NiSi₂(111) (fluorite structure)", "metal_structure": "fcc", "model": "A clean film on a clean face, at 0 K. It is strained to a common cell with at least six of its atoms to a layer, and never to a smaller one or a multiple of that, even where the two lattices match, so it usually meets the face at many different sites. The work of adhesion is the work to part them, or twice the metal's surface energy if that is less. The contact angle follows from it by the Young–Dupré equation.", "method": "r²SCAN+rVV10 with PAW at 450 eV, in the DFT code. The learned potential PET-MAD searched for the face's reconstruction and the film's placing, and DFT relaxed the lowest that it found, with the ceramic's lower half held and the film's outer layers rigid. There is no dipole correction. Each material's crystal and surface energy, and an insulator's band edges, were calculated once beforehand, and aren't among this design's timed runs.", "check_against_measurements": {"summary": "No measurement of wetting was found for these crystals, so the values are unchecked. On insulating oxides and halides, the same method's changes were 0.73 J/m² off, against 0.84 for predicting none.", "properties": {}}, "known_limit": "The work to part is the strained film's, while the metal's surface energy is the unstrained one. The contact angle, the cap on the work of adhesion and any interface energy therefore mix the two, and may be biased where the strain changes the film's area by over 5%, as it does in this cell. The size of that bias wasn't calculated.", "work_of_adhesion_J_per_m2": 0.93, "work_to_part_J_per_m2": 1.14, "work_to_part_before_sides_relax_J_per_m2": 1.41, "work_to_part_by_PET_MAD_J_per_m2": 0.94, "given_back_as_sides_relax_J_per_m2": {"film": 0.22, "ceramic": 0.05}, "contact_angle_degrees": 0, "metal_surface_energy_J_per_m2": 0.47, "ceramic_surface_energy_mean_of_both_faces_J_per_m2": 1.33, "first_layer_above_highest_ceramic_atom_angstrom": 2.58, "first_layer_to_nearest_ceramic_atom": {"Pb–Si": {"least_angstrom": 2.87, "mean_angstrom": 2.97, "film_atoms": 9, "film_atoms_near_the_least": 9, "near_means_within_angstrom": 0.35}, "Pb–Ni": {"least_angstrom": 2.95, "mean_angstrom": 3.66, "film_atoms": 9, "film_atoms_near_the_least": 3, "near_means_within_angstrom": 0.35}}, "in_the_top_angstrom_of_a_cell_of_the_bare_face": "1 Si and 1 Ni", "area_angstrom2": 87.6, "film_principal_strains": [-0.0429, -0.0429], "angle_as_laid_between_film_shortest_in_plane_bond_and_face_shortest_repeat_degrees": 19.1, "k_mesh": [3, 3, 1], "crystals": ["NiSi₂ is indexed in Fm-3m, with a = 5.376 Å, as DFT relaxed it. It started from the Crystallography Open Database's entry 1537763, which PET-MAD relaxed first."], "structure_relaxed_by_PET_MAD": {"cell_angstrom": [[-9.504, 3.292, 0.0], [-7.603, -6.584, 0.0], [0.0, 0.0, 30.37]], "elements": ["Si", "Si", "Si", "Si", "Si", "Si", "Si", "Ni", "Ni", "Ni", "Ni", "Ni", "Ni", "Ni", "Si", "Si", "Si", "Si", "Si", "Si", "Si", "Si", "Si", "Si", "Si", "Si", "Si", "Si", "Ni", "Ni", "Ni", "Ni", "Ni", "Ni", "Ni", "Si", "Si", "Si", "Si", "Si", "Si", "Si", "Si", "Si", "Si", "Si", "Si", "Si", "Si", "Ni", "Ni", "Ni", "Ni", "Ni", "Ni", "Ni", "Si", "Si", "Si", "Si", "Si", "Si", "Si", "Pb", "Pb", "Pb", "Pb", "Pb", "Pb", "Pb", "Pb", "Pb", "Pb", "Pb", "Pb", "Pb", "Pb", "Pb", "Pb", "Pb", "Pb", "Pb", "Pb", "Pb", "Pb", "Pb", "Pb", "Pb", "Pb", "Pb", "Pb", "Pb", "Pb", "Pb", "Pb", "Pb", "Pb", "Pb", "Pb"], "positions_angstrom": [[-9.514, -1.103, 5.5], [-7.613, 2.19, 5.5], [-5.712, -1.102, 5.5], [-11.415, -4.395, 5.5], [-1.911, -1.102, 5.5], [-7.613, -4.395, 5.5], [-13.316, -1.103, 5.5], [-11.411, -2.198, 6.205], [-9.51, 1.094, 6.205], [-7.61, -2.198, 6.205], [-5.709, 1.094, 6.205], [-3.808, -2.198, 6.205], [-9.51, -5.49, 6.205], [-15.213, -2.198, 6.205], [-13.312, -3.295, 6.907], [-11.411, -0.003, 6.907], [-9.51, -3.295, 6.907], [-7.609, -0.003, 6.907], [-5.708, -3.295, 6.907], [-3.808, -0.003, 6.907], [-0.006, -0.003, 6.907], [-11.407, -2.196, 8.491], [-9.506, 1.096, 8.491], [-7.606, -2.196, 8.491], [-5.705, 1.096, 8.491], [-3.804, -2.196, 8.491], [-9.506, -5.489, 8.491], [-15.209, -2.196, 8.491], [-13.306, -3.292, 9.264], [-11.405, -0.0, 9.264], [-9.504, -3.292, 9.264], [-7.603, -0.0, 9.264], [-5.702, -3.292, 9.264], [-3.802, -0.0, 9.264], [0.0, 0.0, 9.264], [-9.505, -1.093, 10.013], [-7.599, 2.192, 10.013], [-5.707, -1.102, 10.014], [-11.405, -4.388, 10.043], [-1.904, -1.1, 10.044], [-7.601, -4.392, 10.044], [-13.306, -1.098, 10.019], [-13.28, -3.292, 11.631], [-11.41, 0.018, 11.631], [-9.484, -3.268, 11.635], [-7.597, 0.0, 11.626], [-5.705, -3.311, 11.63], [-3.826, 0.0, 11.636], [0.016, -0.025, 11.636], [-9.508, -1.073, 12.279], [-7.575, 2.19, 12.278], [-5.713, -1.119, 12.279], [-11.394, -4.367, 12.351], [-1.922, -1.104, 12.354], [-7.58, -4.407, 12.352], [-13.3, -1.098, 12.292], [-11.398, -2.114, 13.149], [-9.47, 1.098, 13.151], [-7.614, -2.167, 13.151], [-5.714, 1.068, 13.151], [-3.868, -2.236, 13.156], [-9.5, -5.485, 13.055], [-15.13, -2.238, 13.154], [-17.089, -1.617, 15.255], [-14.465, 0.499, 15.951], [-19.488, -4.11, 15.265], [-14.068, -2.837, 15.945], [-11.37, -0.842, 15.943], [-16.481, -5.112, 15.927], [-20.436, -0.783, 15.266], [-17.702, 1.495, 15.931], [-22.824, -2.861, 15.937], [-18.984, -2.155, 18.623], [-16.483, 0.079, 18.915], [-21.468, -4.363, 18.951], [-15.825, -3.192, 18.944], [-13.283, -1.05, 18.946], [-18.306, -5.436, 18.892], [-22.164, -1.093, 18.912], [-19.66, 1.106, 18.939], [-24.688, -3.244, 19.127], [-20.906, -2.485, 22.01], [-18.372, -0.29, 22.01], [-15.838, 1.905, 22.01], [-17.738, -3.582, 22.01], [-15.204, -1.388, 22.01], [-12.67, 0.807, 22.01], [-14.571, -4.68, 22.01], [-12.036, -2.485, 22.01], [-9.502, -0.29, 22.01], [-17.105, -1.753, 24.87], [-14.571, 0.441, 24.87], [-19.639, -3.948, 24.87], [-13.937, -2.851, 24.87], [-11.403, -0.656, 24.87], [-16.471, -5.046, 24.87], [-20.273, -0.656, 24.87], [-17.738, 1.539, 24.87], [-22.807, -2.851, 24.87]]}, "structure_relaxed_by_DFT": {"cell_angstrom": [[-9.504, 3.292, 0.0], [-7.603, -6.584, 0.0], [0.0, 0.0, 30.37]], "elements": ["Si", "Si", "Si", "Si", "Si", "Si", "Si", "Ni", "Ni", "Ni", "Ni", "Ni", "Ni", "Ni", "Si", "Si", "Si", "Si", "Si", "Si", "Si", "Si", "Si", "Si", "Si", "Si", "Si", "Si", "Ni", "Ni", "Ni", "Ni", "Ni", "Ni", "Ni", "Si", "Si", "Si", "Si", "Si", "Si", "Si", "Si", "Si", "Si", "Si", "Si", "Si", "Si", "Ni", "Ni", "Ni", "Ni", "Ni", "Ni", "Ni", "Si", "Si", "Si", "Si", "Si", "Si", "Si", "Pb", "Pb", "Pb", "Pb", "Pb", "Pb", "Pb", "Pb", "Pb", "Pb", "Pb", "Pb", "Pb", "Pb", "Pb", "Pb", "Pb", "Pb", "Pb", "Pb", "Pb", "Pb", "Pb", "Pb", "Pb", "Pb", "Pb", "Pb", "Pb", "Pb", "Pb", "Pb", "Pb", "Pb", "Pb", "Pb"], "positions_angstrom": [[-9.514, -1.103, 5.5], [-7.613, 2.19, 5.5], [-5.712, -1.102, 5.5], [-11.415, -4.395, 5.5], [-1.911, -1.102, 5.5], [-7.613, -4.395, 5.5], [-13.316, -1.103, 5.5], [-11.411, -2.198, 6.205], [-9.51, 1.094, 6.205], [-7.61, -2.198, 6.205], [-5.709, 1.094, 6.205], [-3.808, -2.198, 6.205], [-9.51, -5.49, 6.205], [-15.213, -2.198, 6.205], [-13.312, -3.295, 6.907], [-11.411, -0.003, 6.907], [-9.51, -3.295, 6.907], [-7.609, -0.003, 6.907], [-5.708, -3.295, 6.907], [-3.808, -0.003, 6.907], [-0.006, -0.003, 6.907], [-11.407, -2.196, 8.491], [-9.506, 1.096, 8.491], [-7.606, -2.196, 8.491], [-5.705, 1.096, 8.491], [-3.804, -2.196, 8.491], [-9.506, -5.489, 8.491], [-15.209, -2.196, 8.491], [-13.306, -3.292, 9.264], [-11.405, 0.0, 9.264], [-9.504, -3.292, 9.264], [-7.603, 0.0, 9.264], [-5.702, -3.292, 9.264], [-3.802, 0.0, 9.264], [0.0, 0.0, 9.264], [-9.505, -1.091, 10.034], [-7.598, 2.192, 10.034], [-5.708, -1.102, 10.034], [-11.405, -4.386, 10.06], [-1.906, -1.1, 10.06], [-7.6, -4.392, 10.06], [-13.306, -1.098, 10.044], [-13.288, -3.292, 11.632], [-11.416, 0.016, 11.632], [-9.49, -3.268, 11.633], [-7.604, -0.001, 11.629], [-5.711, -3.31, 11.631], [-3.832, -0.0, 11.634], [0.013, -0.026, 11.634], [-9.514, -1.08, 12.294], [-7.584, 2.192, 12.295], [-5.715, -1.116, 12.294], [-11.396, -4.369, 12.355], [-1.926, -1.099, 12.355], [-7.59, -4.41, 12.355], [-13.306, -1.098, 12.315], [-11.403, -2.122, 13.129], [-9.481, 1.1, 13.123], [-7.619, -2.175, 13.124], [-5.714, 1.072, 13.125], [-3.868, -2.23, 13.13], [-9.505, -5.486, 13.04], [-15.144, -2.236, 13.13], [-17.088, -1.629, 15.258], [-14.471, 0.467, 15.961], [-19.494, -4.12, 15.26], [-14.054, -2.857, 15.955], [-11.375, -0.839, 15.963], [-16.476, -5.116, 15.9], [-20.433, -0.786, 15.264], [-17.71, 1.488, 15.906], [-22.813, -2.884, 15.913], [-18.996, -2.142, 18.772], [-16.494, 0.088, 18.893], [-21.484, -4.352, 18.89], [-15.832, -3.183, 18.876], [-13.291, -1.039, 18.953], [-18.318, -5.419, 18.879], [-22.173, -1.084, 18.898], [-19.668, 1.119, 18.892], [-24.7, -3.233, 19.062], [-20.902, -2.491, 21.935], [-18.368, -0.296, 21.935], [-15.834, 1.898, 21.935], [-17.734, -3.589, 21.935], [-15.2, -1.394, 21.935], [-12.666, 0.801, 21.935], [-14.566, -4.686, 21.935], [-12.032, -2.491, 21.935], [-9.498, -0.296, 21.935], [-17.101, -1.76, 24.795], [-14.566, 0.435, 24.795], [-19.635, -3.954, 24.795], [-13.933, -2.857, 24.795], [-11.398, -0.662, 24.795], [-16.467, -5.052, 24.795], [-20.269, -0.662, 24.795], [-17.734, 1.533, 24.795], [-22.803, -2.857, 24.795]]}, "work_of_adhesion_is_capped": "The calculated work to part is larger than the metal's own work of cohesion, so the work of adhesion is the latter. The work to part is the interface's, and a margin of under about 0.1 J/m² doesn't settle which would break first.", "run_times": ["search of a film's placings with PET-MAD (99 atoms): 78 s on 16 vCPUs (AMD EPYC).", "r²SCAN+rVV10 relaxation of a slab, 5 runs (36 to 99 atoms): 38 to 268 s each on 16 vCPUs (AMD EPYC)."]}